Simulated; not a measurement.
{"formula": "C5H7Cl2N5O", "space_group": "Pnma", "property": "orbital make-up of the electronic states", "method": {"name": "r²SCAN+rVV10, with Löwdin's projections of the states", "program": "our DFT code", "known_error": "In our tests on 61 crystals, our DFT code and VASP agreed within 0.05 eV on a centre and 1 point on a share nine times in ten, but another choice of orbitals often changes a share by 10 to 60% of itself, and typically moves a centre by 0.1 eV, or by 0.3 for an early metal's d and 0.7 for a metal's p."}, "notes": ["Our DFT code projects the states on free atoms' orbitals, made orthogonal by Löwdin's method, and our own script averages over energy, so counts and shares are approximate.", "A shell's centre is the mean energy of the middle 80% of its filled states, over all its element's atoms, and its marks are the means around their 10% and 90% points. Its count includes its share of the bonds, so a formally empty shell has one too.", "Energies are from the valence-band top, and states are counted down to −12 eV. A shell may have gaps between its marks, so its centre is a mean and needn't be a level. Weight in a distant band can pull a mark far out, and the centre too.", "The shares of the highest filled and the lowest empty state are means over any states that are degenerate with them. Those within 0.3 eV can differ, since a flatter band nearby can outweigh that state.", "The rest of the states lies in shells that aren't named, such as most elements' outer s, or in no orbital, as between the atoms.", "The remaining notes are on the crystal's structure and ground state.", "In a crystal of molecules, the gap in r²SCAN+rVV10 was typically 35 to 45% narrower than by G₀W₀ in our tests."], "caution": "Some of these results are doubtful; see the notes after them.", "values": {"filled_shells": {"C 2p": {"electrons_per_atom": 2.1, "centre_eV": -6.24, "lower_mark_eV": -9.9, "upper_mark_eV": -1.4}, "H 1s": {"electrons_per_atom": 0.5, "centre_eV": -7.81, "lower_mark_eV": -11.0, "upper_mark_eV": -5.2}, "O 2p": {"electrons_per_atom": 4.6, "centre_eV": -3.17, "lower_mark_eV": -6.5, "upper_mark_eV": -0.8}, "N 2p": {"electrons_per_atom": 3.5, "centre_eV": -6.18, "lower_mark_eV": -10.4, "upper_mark_eV": -1.5}, "Cl 3p": {"electrons_per_atom": 5.7, "centre_eV": -0.9, "lower_mark_eV": -1.5, "upper_mark_eV": -0.4}}, "shares_within_0.3_eV_of_the_valence_band_top_percent": {"Cl 3p": 37, "C 2p": 35, "N 2p": 19, "O 2p": 7, "the rest": 1}, "shares_within_0.3_eV_of_the_conduction_band_bottom_percent": {"C 2p": 59, "N 2p": 21, "O 2p": 15, "Cl 3p": 1, "the rest": 5}, "shares_of_the_highest_filled_state_percent": {"Cl 3p": 49, "C 2p": 30, "N 2p": 14, "O 2p": 5, "the rest": 1}, "shares_of_the_lowest_empty_state_percent": {"C 2p": 59, "N 2p": 21, "O 2p": 14, "the rest": 5}}, "structure": {"cell": {"a": 13.596, "b": 6.391, "c": 9.8}, "sites": [["C", "4c", 0.0568, 0.25, 0.1903], ["C", "4c", 0.0942, 0.25, 0.408], ["C", "4c", 0.1798, 0.25, 0.3342], ["C", "4c", 0.1806, 0.25, 0.6127], ["C", "4c", 0.2736, 0.25, 0.3982], ["H", "4c", 0.0136, 0.25, 0.098], ["H", "4c", 0.0291, 0.25, 0.6042], ["H", "4c", 0.1183, 0.25, 0.7988], ["H", "4c", 0.205, 0.25, 0.1193], ["H", "4c", 0.2482, 0.25, 0.8], ["H", "4c", 0.3313, 0.25, 0.5929], ["H", "4c", 0.4445, 0.25, 0.1597], ["O", "4c", 0.3542, 0.25, 0.3439], ["N", "4c", 0.0185, 0.25, 0.3174], ["N", "4c", 0.0925, 0.25, 0.5467], ["N", "4c", 0.1537, 0.25, 0.1988], ["N", "4c", 0.1836, 0.25, 0.7464], ["N", "4c", 0.2646, 0.25, 0.5401], ["Cl", "4c", 0.3284, 0.25, -0.0002], ["Cl", "4c", 0.4657, 0.25, 0.677]], "relaxed_in": "r²SCAN+rVV10", "starting_structure": "a measured one from the Crystallography Open Database"}, "ground_state": {"method": "r²SCAN+rVV10", "program": "our DFT code", "energy_above_hull_meV_per_atom": 97, "magnetic_order": "none"}, "notes_on_the_results": {"notes": ["What a shell has below the lowest energy that is counted, as in the 2s bands of N, O and F, is left out, so its count can be short. That limit may run through a band here, so the marks and centres of H 1s and N 2p may depend on it."]}, "run_times": {"this_property": ["Our DFT code, r²SCAN+rVV10 single point with density of states (80 atoms, 36 k-points, 216-point k-mesh for the density of states): 4.1 min on 16 vCPUs (Intel Xeon)."]}}